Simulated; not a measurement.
{"material": "amorphous Ti₀.₈B₀.₂O₁.₆₃N₀.₁₈ on monolayer WS₂", "family": "amorphous insulators on monolayer channels", "design": {"channel": "WS2", "host": "Ti", "guest": "B", "share": 0.2, "nitrogen": 0.1}, "what": "one periodic stack of amorphous Ti₀.₈B₀.₂O₁.₆₃N₀.₁₈ and monolayer WS₂, with two interfaces", "formula": "Ti36W12B9H8N9O76S24", "method": "A stack is periodic, with one perfect trigonal prismatic sheet of 12 formula units between the two faces of a film of the insulator. The film was melted and quenched alone by the learned potential PET-MAD, with every mass set to 25 u, and four hydrogens on each face, which extra anions balance (two H₂O in an oxide). Restraints kept it within 21 Å, the anions apart, and each hydrogen on an anion near its face. That potential, with D3's dispersion, laid the sheet on the film and set the stack's height. Then r²SCAN+rVV10 relaxed its atoms for up to about eight steps at Γ, and r²SCAN at one other k-point lined up the sheet and the film's middle by the potentials at their atoms. The insulator's edges are medians over 6 cells of the glass alone, which PET-MAD quenched and r²SCAN relaxed. They are from PBE0 with 1/ε∞ of exact exchange, in one snapshot of PET-MAD's zero-point and 300 K vibrations. The sheet is cut from the 2H crystal, as r²SCAN+rVV10 relaxes that. Its edges are the free sheet's in HSE06, each moved as spin–orbit coupling moves r²SCAN's. The code is our DFT code, but for the crystal, the spin–orbit shifts and the glass's ε∞, which are VASP's.", "check_against_measurements": {"summary": "This method failed its check, against 20 barriers for holes by photoemission on MoS₂ and WS₂ of one or more layers. A change of insulator was 1.31 eV off (root mean square), where 0.5 was allowed and predicting no change gives 1.28. The values were 1.0 eV off, and the worst, one each of TiO₂ and ZnO, 2.5 eV. Three changes of channel on silica were 0.95 eV off, against 0.57. Six conduction edges by internal photoemission were from 0.4 eV too low to 1.4 eV too high. These figures are from before hydrogen was tethered to the anions in the melt. The channel's gap, which the barrier for electrons subtracts, is unchecked, as are the density, the permittivity and the bonds.", "properties": {}}, "caveats": ["The barriers rest on the dipoles of the film's faces, which the potential and the assumed amount of hydrogen set, and the standard errors leave that out. The potential feels no long-range field, and nothing keeps a film unpolarised. So a stack's barriers are for the film's middle, between faces whose own can differ by 2 eV. An insulator that is grown on a sheet may meet it quite differently, and its screening of the sheet's gap isn't included.", "A stack has a gap if r²SCAN gives it over 0.3 eV at its one k-point. The others are averaged in, and the mean is unsound if they are the majority.", "By our own rule, a cell is partly crystallised if its cations' strongest Bragg peak is over half a perfect crystal's. Glassy ones have 0.15 to 0.4 of it, and some lie between.", "The hybrid's gaps of these glasses can miss those of real films by about 2 eV either way. Silica's is 9.9 eV against a measured 8.9 (Afanas'ev and Stesmans, 2000).", "The quick quench leaves defects in some films, such as molecules of water, or silicon with under four anions."], "this_stack": {"electron_barrier_ev": -0.018, "hole_barrier_ev": 2.153, "r2scan_gap_at_one_k_point_ev": 1.615}, "mean_of_all_stacks": {"electron_barrier_ev": 0.033, "hole_barrier_ev": 2.101, "percent_with_a_gap": 100.0}, "partly_crystallised": false, "strongest_bragg_peak_of_the_cations": 0.199, "closest_pair_across_without_hydrogen": {"atoms": "S–B", "angstrom": 3.02}, "hydrogens_on_no_anion": 0, "oxygens_with_two_or_more_hydrogens": 0, "quench_ps": 14.4, "structure_from_learned_potential": {"lattice_angstrom": [[10.97, 0.0, 0.0], [-5.485, 9.5, 0.0], [0.0, 0.0, 25.872]], "sites_fractional": [["W", 0.1761, 0.6891, 0.0545], ["S", 0.8432, 0.3567, 0.9949], ["S", 0.8433, 0.3552, 0.1149], ["W", 0.343, 0.0227, 0.0543], ["S", 0.0096, 0.6887, 0.9942], ["S", 0.01, 0.6898, 0.1151], ["W", 0.1767, 0.1891, 0.0537], ["S", 0.8427, 0.8552, 0.9938], ["S", 0.8434, 0.8565, 0.1147], ["W", 0.3431, 0.5224, 0.0542], ["S", 0.0095, 0.1893, 0.9936], ["S", 0.0103, 0.1894, 0.1136], ["W", 0.5099, 0.8556, 0.0549], ["S", 0.1768, 0.5228, 0.994], ["S", 0.1766, 0.5227, 0.1145], ["W", 0.5099, 0.3559, 0.0539], ["S", 0.1767, 0.0221, 0.9937], ["S", 0.1765, 0.0232, 0.1143], ["W", 0.6766, 0.689, 0.0546], ["S", 0.3431, 0.3562, 0.9935], ["S", 0.343, 0.3559, 0.114], ["W", 0.8432, 0.022, 0.054], ["S", 0.5101, 0.6897, 0.9944], ["S", 0.5094, 0.6885, 0.1149], ["W", 0.6759, 0.1888, 0.0547], ["S", 0.3438, 0.8559, 0.9944], ["S", 0.343, 0.8566, 0.1148], ["W", 0.8429, 0.5231, 0.0549], ["S", 0.5099, 0.1886, 0.9939], ["S", 0.5092, 0.1899, 0.1144], ["W", 0.0098, 0.8556, 0.0543], ["S", 0.677, 0.523, 0.994], ["S", 0.6753, 0.5222, 0.1149], ["W", 0.0104, 0.3562, 0.0542], ["S", 0.6756, 0.0217, 0.9944], ["S", 0.6779, 0.0232, 0.1144], ["O", 0.754, 0.338, 0.558], ["Ti", 0.0044, 0.4481, 0.461], ["O", 0.8676, 0.6959, 0.8035], ["O", 0.1568, 0.5734, 0.2991], ["Ti", 0.9507, 0.2065, 0.5953], ["O", 0.5247, 0.1741, 0.6318], ["Ti", 0.2183, 0.5003, 0.6236], ["Ti", 0.7062, 0.9293, 0.6171], ["O", 0.6855, 0.8814, 0.2224], ["O", 0.9011, 0.9217, 0.7282], ["Ti", 0.4233, 0.3972, 0.4483], ["Ti", 0.3613, 0.0513, 0.5172], ["Ti", 0.9855, 0.4618, 0.3284], ["Ti", 0.1178, 0.2677, 0.3775], ["O", 0.2676, 0.8963, 0.5566], ["O", 0.4554, 0.5226, 0.5147], ["O", 0.455, 0.3833, 0.6557], ["Ti", 0.6295, 0.5298, 0.6587], ["Ti", 0.7014, 0.535, 0.7917], ["O", 0.5507, 0.5737, 0.4228], ["Ti", 0.5621, 0.923, 0.248], ["Ti", 0.3744, 0.2023, 0.6293], ["O", 0.6921, 0.0651, 0.2997], ["O", 0.0236, 0.2968, 0.4404], ["O", 0.7496, 0.4556, 0.6356], ["B", 0.2735, 0.5587, 0.4199], ["O", 0.519, 0.3158, 0.4737], ["O", 0.957, 0.6869, 0.5884], ["O", 0.6392, 0.9423, 0.4132], ["O", 0.7971, 0.2635, 0.6901], ["O", 0.3424, 0.1723, 0.5604], ["O", 0.6074, 0.8996, 0.6845], ["Ti", 0.5749, 0.9947, 0.3594], ["B", 0.9312, 0.0426, 0.7031], ["Ti", 0.889, 0.1245, 0.2915], ["O", 0.3525, 0.668, 0.3859], ["O", 0.8133, 0.6996, 0.2623], ["Ti", 0.2789, 0.619, 0.744], ["O", 0.545, 0.0811, 0.508], ["O", 0.411, 0.505, 0.3124], ["O", 0.8401, 0.9118, 0.4147], ["Ti", 0.9883, 0.8231, 0.3028], ["O", 0.0979, 0.1279, 0.4246], ["O", 0.5633, 0.5736, 0.81], ["O", 0.9473, 0.5692, 0.5], ["B", 0.5927, 0.7706, 0.7039], ["O", 0.3242, 0.5922, 0.6778], ["Ti", 0.6298, 0.7015, 0.5386], ["O", 0.6887, 0.3676, 0.8152], ["O", 0.538, 0.0547, 0.2137], ["O", 0.1479, 0.897, 0.2644], ["O", 0.182, 0.794, 0.6648], ["N", 0.9414, 0.7404, 0.434], ["O", 0.0508, 0.3491, 0.647], ["N", 0.9095, 0.2817, 0.8018], ["O", 0.6417, 0.7077, 0.6718], ["B", 0.3281, 0.4175, 0.5333], ["Ti", 0.729, 0.8032, 0.2819], ["B", 0.743, 0.938, 0.447], ["Ti", 0.5041, 0.6312, 0.3583], ["O", 0.4403, 0.312, 0.3846], ["Ti", 0.2553, 0.9362, 0.7127], ["O", 0.8161, 0.87, 0.5692], ["O", 0.3695, 0.7642, 0.2362], ["O", 0.5839, 0.4279, 0.2853], ["O", 0.7125, 0.1905, 0.8928], ["O", 0.9674, 0.2975, 0.5318], ["O", 0.2844, 0.4138, 0.5822], ["B", 0.8936, 0.6435, 0.4759], ["O", 0.6135, 0.0434, 0.7976], ["Ti", 0.757, 0.5254, 0.3105], ["Ti", 0.0329, 0.1729, 0.4899], ["Ti", 0.3349, 0.7242, 0.3125], ["N", 0.9778, 0.2768, 0.3365], ["N", 0.8946, 0.9539, 0.3017], ["O", 0.245, 0.9928, 0.4603], ["Ti", 0.8009, 0.5338, 0.5646], ["B", 0.4789, 0.6173, 0.7881], ["Ti", 0.7334, 0.1757, 0.5128], ["O", 0.3124, 0.7984, 0.7575], ["O", 0.8105, 0.0601, 0.4814], ["O", 0.704, 0.6927, 0.3493], ["N", 0.5229, 0.7363, 0.7527], ["O", 0.2526, 0.3148, 0.497], ["Ti", 0.7081, 0.2643, 0.6276], ["B", 0.9417, 0.9684, 0.5471], ["O", 0.1941, 0.1913, 0.2134], ["O", 0.5594, 0.7825, 0.5782], ["Ti", 0.9704, 0.8806, 0.7861], ["O", 0.1199, 0.9417, 0.3599], ["O", 0.1738, 0.6073, 0.5855], ["O", 0.9673, 0.9873, 0.8396], ["O", 0.5764, 0.1507, 0.3817], ["N", 0.5389, 0.7896, 0.3111], ["O", 0.6638, 0.5836, 0.5852], ["O", 0.7246, 0.4669, 0.3822], ["B", 0.1267, 0.266, 0.2229], ["O", 0.8854, 0.0393, 0.6534], ["O", 0.7632, 0.6145, 0.497], ["O", 0.2452, 0.0707, 0.6708], ["O", 0.279, 0.4369, 0.4057], ["O", 0.394, 0.1604, 0.2887], ["O", 0.4484, 0.0313, 0.7167], ["Ti", 0.4055, 0.3228, 0.3163], ["Ti", 0.5088, 0.9238, 0.747], ["N", 0.3787, 0.9047, 0.331], ["O", 0.3355, 0.5439, 0.7965], ["Ti", 0.1449, 0.7532, 0.5974], ["O", 0.8283, 0.4129, 0.2904], ["O", 0.9923, 0.9582, 0.4999], ["Ti", 0.7587, 0.7212, 0.4236], ["O", 0.6739, 0.8, 0.4766], ["O", 0.9617, 0.6617, 0.3279], ["O", 0.9838, 0.2011, 0.232], ["Ti", 0.0725, 0.9402, 0.4331], ["O", 0.2113, 0.4082, 0.2202], ["O", 0.0001, 0.1698, 0.728], ["N", 0.0253, 0.1112, 0.5649], ["O", 0.2079, 0.2364, 0.3253], ["O", 0.6848, 0.517, 0.7247], ["O", 0.2042, 0.5649, 0.4614], ["O", 0.1461, 0.926, 0.7676], ["N", 0.7422, 0.105, 0.5911], ["O", 0.0894, 0.4967, 0.7385], ["Ti", 0.9634, 0.3148, 0.7202], ["Ti", 0.2754, 0.9945, 0.3154], ["Ti", 0.6309, 0.31, 0.4187], ["O", 0.7763, 0.3044, 0.4587], ["Ti", 0.7136, 0.2199, 0.8251], ["O", 0.9936, 0.4991, 0.3977], ["H", 0.5197, 0.1232, 0.2303], ["H", 0.3062, 0.7793, 0.2146], ["H", 0.1373, 0.092, 0.2198], ["H", 0.1733, 0.461, 0.2367], ["H", 0.9373, 0.2093, 0.8128], ["H", 0.9098, 0.9542, 0.8701], ["H", 0.9811, 0.3745, 0.8184], ["H", 0.74, 0.2588, 0.9205]]}, "structure_after_r2scan": {"lattice_angstrom": [[10.97, 0.0, 0.0], [-5.485, 9.5, 0.0], [0.0, 0.0, 25.872]], "sites_fractional": [["W", 0.1844, 0.7001, 0.0521], ["S", 0.8514, 0.3679, 0.9928], ["S", 0.852, 0.367, 0.1133], ["W", 0.3516, 0.0337, 0.0524], ["S", 0.0175, 0.7, 0.9916], ["S", 0.0185, 0.7009, 0.1132], ["W", 0.1856, 0.2005, 0.052], ["S", 0.8512, 0.8669, 0.9917], ["S", 0.8522, 0.8672, 0.1133], ["W", 0.3515, 0.5336, 0.0523], ["S", 0.018, 0.2001, 0.9915], ["S", 0.0192, 0.2007, 0.1122], ["W", 0.5183, 0.8666, 0.053], ["S", 0.1851, 0.5338, 0.9915], ["S", 0.1849, 0.5343, 0.1128], ["W", 0.5182, 0.3673, 0.0523], ["S", 0.1852, 0.0334, 0.9914], ["S", 0.1848, 0.0334, 0.1126], ["W", 0.6848, 0.7004, 0.0527], ["S", 0.3521, 0.3675, 0.9914], ["S", 0.3516, 0.3671, 0.1129], ["W", 0.8516, 0.0334, 0.0525], ["S", 0.5185, 0.7008, 0.992], ["S", 0.5177, 0.6992, 0.1135], ["W", 0.6843, 0.1996, 0.0529], ["S", 0.3523, 0.867, 0.9919], ["S", 0.3502, 0.8664, 0.113], ["W", 0.8512, 0.5344, 0.0528], ["S", 0.5183, 0.2004, 0.9919], ["S", 0.5177, 0.2009, 0.1131], ["W", 0.0182, 0.8669, 0.0522], ["S", 0.685, 0.5342, 0.9919], ["S", 0.6844, 0.5336, 0.1135], ["W", 0.0188, 0.3673, 0.0523], ["S", 0.6841, 0.0323, 0.9925], ["S", 0.6859, 0.0339, 0.1134], ["O", 0.7504, 0.3321, 0.5582], ["Ti", 0.9997, 0.44, 0.462], ["O", 0.8707, 0.6994, 0.8055], ["O", 0.1517, 0.5692, 0.3007], ["Ti", 0.9492, 0.2038, 0.5958], ["O", 0.5215, 0.1644, 0.6308], ["Ti", 0.2173, 0.4986, 0.6245], ["Ti", 0.7045, 0.9255, 0.6169], ["O", 0.6846, 0.8844, 0.2252], ["O", 0.897, 0.9189, 0.7293], ["Ti", 0.4201, 0.393, 0.4479], ["Ti", 0.3593, 0.0471, 0.5188], ["Ti", 0.9815, 0.4509, 0.3295], ["Ti", 0.1157, 0.2614, 0.3776], ["O", 0.2664, 0.8952, 0.5596], ["O", 0.4528, 0.5191, 0.5159], ["O", 0.4559, 0.3807, 0.6571], ["Ti", 0.6305, 0.5278, 0.6587], ["Ti", 0.7059, 0.5385, 0.7914], ["O", 0.5467, 0.5714, 0.424], ["Ti", 0.5557, 0.9212, 0.2496], ["Ti", 0.3763, 0.2001, 0.6296], ["O", 0.6864, 0.0642, 0.3012], ["O", 0.0188, 0.2891, 0.4403], ["O", 0.7492, 0.4518, 0.6355], ["B", 0.2683, 0.5541, 0.4204], ["O", 0.5191, 0.3159, 0.4741], ["O", 0.9551, 0.6838, 0.5883], ["O", 0.6357, 0.9411, 0.4151], ["O", 0.7959, 0.2601, 0.6901], ["O", 0.3442, 0.1734, 0.5606], ["O", 0.6063, 0.8973, 0.6842], ["Ti", 0.5695, 0.9895, 0.3605], ["B", 0.928, 0.0396, 0.7036], ["Ti", 0.8811, 0.1183, 0.2908], ["O", 0.3461, 0.6647, 0.387], ["O", 0.8112, 0.6983, 0.2634], ["Ti", 0.2779, 0.6163, 0.7442], ["O", 0.5413, 0.0772, 0.5084], ["O", 0.4063, 0.502, 0.3125], ["O", 0.835, 0.9072, 0.4148], ["Ti", 0.9857, 0.8237, 0.3034], ["O", 0.0945, 0.1217, 0.4256], ["O", 0.5635, 0.5704, 0.8088], ["O", 0.9403, 0.5611, 0.5003], ["B", 0.5926, 0.7681, 0.7037], ["O", 0.3256, 0.592, 0.6778], ["Ti", 0.6252, 0.6953, 0.5388], ["O", 0.6916, 0.3693, 0.8134], ["O", 0.528, 0.0493, 0.2157], ["O", 0.1472, 0.8965, 0.2659], ["O", 0.176, 0.7864, 0.6665], ["N", 0.9379, 0.7367, 0.4352], ["O", 0.0505, 0.3462, 0.6473], ["N", 0.9088, 0.281, 0.8014], ["O", 0.6402, 0.7052, 0.6709], ["B", 0.3246, 0.4136, 0.5335], ["Ti", 0.7253, 0.7996, 0.2824], ["B", 0.7386, 0.9335, 0.4476], ["Ti", 0.4987, 0.627, 0.3587], ["O", 0.435, 0.3081, 0.3849], ["Ti", 0.2539, 0.933, 0.7126], ["O", 0.8132, 0.8641, 0.5699], ["O", 0.3671, 0.7571, 0.2379], ["O", 0.5832, 0.4285, 0.2872], ["O", 0.7173, 0.1955, 0.892], ["O", 0.9647, 0.294, 0.5321], ["O", 0.2797, 0.4097, 0.5824], ["B", 0.8893, 0.6379, 0.4762], ["O", 0.6135, 0.0432, 0.7969], ["Ti", 0.7575, 0.5247, 0.3124], ["Ti", 0.0284, 0.1662, 0.4903], ["Ti", 0.3284, 0.7199, 0.3138], ["N", 0.9746, 0.2692, 0.3369], ["N", 0.8901, 0.951, 0.3038], ["O", 0.2455, 0.9916, 0.4615], ["Ti", 0.7995, 0.5292, 0.5641], ["B", 0.4794, 0.616, 0.7877], ["Ti", 0.73, 0.1695, 0.5134], ["O", 0.3133, 0.7962, 0.7572], ["O", 0.8086, 0.0555, 0.4824], ["O", 0.6988, 0.6882, 0.3496], ["N", 0.5251, 0.7352, 0.7527], ["O", 0.2497, 0.3117, 0.4969], ["Ti", 0.706, 0.261, 0.6277], ["B", 0.9393, 0.9628, 0.5481], ["O", 0.1921, 0.1915, 0.2135], ["O", 0.5565, 0.7782, 0.5785], ["Ti", 0.9718, 0.8829, 0.7869], ["O", 0.1166, 0.9394, 0.3612], ["O", 0.1699, 0.603, 0.586], ["O", 0.9744, 0.9947, 0.8391], ["O", 0.5671, 0.1452, 0.3824], ["N", 0.5356, 0.7892, 0.3138], ["O", 0.6612, 0.5779, 0.5855], ["O", 0.7211, 0.4646, 0.3838], ["B", 0.1214, 0.263, 0.2227], ["O", 0.8823, 0.0358, 0.6538], ["O", 0.7595, 0.6101, 0.4978], ["O", 0.2453, 0.0667, 0.6699], ["O", 0.2751, 0.4335, 0.4052], ["O", 0.3935, 0.1596, 0.2881], ["O", 0.4471, 0.0291, 0.7165], ["Ti", 0.4043, 0.3214, 0.3157], ["Ti", 0.5097, 0.9226, 0.7463], ["N", 0.3737, 0.9014, 0.3316], ["O", 0.3361, 0.5448, 0.797], ["Ti", 0.1415, 0.749, 0.5989], ["O", 0.826, 0.4096, 0.2923], ["O", 0.9911, 0.9545, 0.5008], ["Ti", 0.7548, 0.7179, 0.4235], ["O", 0.671, 0.7961, 0.4774], ["O", 0.9562, 0.6627, 0.33], ["O", 0.9781, 0.1946, 0.2319], ["Ti", 0.0726, 0.9363, 0.434], ["O", 0.2036, 0.4058, 0.2212], ["O", 0.9999, 0.1679, 0.7279], ["N", 0.0218, 0.1063, 0.5653], ["O", 0.2053, 0.2298, 0.326], ["O", 0.6967, 0.5252, 0.7242], ["O", 0.1985, 0.5572, 0.4625], ["O", 0.147, 0.9263, 0.7676], ["N", 0.7412, 0.102, 0.5907], ["O", 0.0885, 0.4948, 0.7379], ["Ti", 0.9627, 0.3124, 0.7203], ["Ti", 0.2741, 0.9958, 0.3166], ["Ti", 0.6278, 0.3049, 0.4195], ["O", 0.7731, 0.2974, 0.4588], ["Ti", 0.7123, 0.2198, 0.8245], ["O", 0.9872, 0.4898, 0.3984], ["H", 0.4995, 0.1134, 0.2298], ["H", 0.301, 0.7679, 0.2163], ["H", 0.1353, 0.091, 0.2172], ["H", 0.1624, 0.4572, 0.2363], ["H", 0.9342, 0.2074, 0.8132], ["H", 0.944, 0.9695, 0.8744], ["H", 0.9791, 0.3729, 0.8189], ["H", 0.748, 0.2652, 0.9194]]}, "definitions": "The barrier for holes is the channel's valence edge less the insulator's, and that for electrons is the insulator's conduction edge less the channel's. By our own rule, the glass's valence edge passes over one filled level for every 20 anions, which in oxides usually puts it 0.2 to 0.7 eV under the highest, and with nitrogen can put it further. Its conduction edge passes over up to as many empty levels that are spread over fewer than ten atoms.", "run_times": ["r²SCAN and HSE06 on the channel in our DFT code, 2 runs (3 to 12 atoms): 22 to 28 s each on 16 vCPUs (AMD EPYC, Intel Xeon).", "melt, quench and vibrations of the glass with PET-MAD, 6 runs (112 atoms): 1,031 to 2,638 s each on 4 vCPUs (AMD EPYC, Intel Xeon).", "r²SCAN relaxation of the glass in our DFT code, 6 runs (112 atoms): 287 to 1,018 s each on 16 vCPUs (AMD EPYC, Intel Xeon).", "levels of the glass in our DFT code, once with HSE06 and twice with dielectric-dependent PBE0, 6 runs (112 atoms): 287 to 1,979 s each on 16 vCPUs (AMD EPYC, Intel Xeon).", "melt and quench of the film with PET-MAD, 16 runs (138 atoms): 1,077 to 2,976 s each on 4 vCPUs (AMD EPYC, Intel Xeon).", "relaxation of the sheet on the film with PET-MAD and D3, 16 runs (174 atoms): 330 to 951 s each on 4 vCPUs (AMD EPYC, Intel Xeon).", "r²SCAN+rVV10 relaxation of the stack in our DFT code, 16 runs (174 atoms): 72 to 234 s each on 16 vCPUs (AMD EPYC, Intel Xeon)."]}